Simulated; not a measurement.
{"formula": "CsKTcO4", "space_group": "P2_1/m", "property": "refractive index and optical absorption", "method": {"name": "r²SCAN by independent particles, moved to HSE06's gap, without excitons, local fields, phonons or spin–orbit coupling", "program": "dft", "known_error": "We have no test on magnets, and in our tests on 54 other crystals with direct gaps over 1.2 eV, it missed the refractive index measured below the gap by 3% on average."}, "notes": ["The onsets share the error of HSE06's gap. In our one test on a magnet of a 4d or 5d metal HSE06's gap was about 2 eV wider than the measured one, and in 44 magnetic insulators of 3d metals it missed by 0.7 eV on average.", "Coordinates of k are in the reciprocal axes of the conventional cell.", "The remaining notes are on the crystal's structure and ground state.", "r²SCAN can choose the wrong magnetic order, or give one to a crystal that really has none."], "caution": "Some of these results are doubtful; see the notes after them.", "structure": {"cell": {"a": 6.565, "b": 6.397, "c": 7.874, "beta": 108.42}, "sites": [["Cs", "2e", 0.2007, 0.25, 0.4367], ["K", "2e", 0.2989, 0.25, 0.9573], ["Tc", "2e", 0.7501, 0.25, 0.8227], ["O", "2e", 0.9235, 0.25, 0.0452], ["O", "2e", 0.9207, 0.25, 0.6872], ["O", "4f", 0.4273, 0.5337, 0.221]], "relaxed_in": "r²SCAN", "starting_structure": "a calculated one from the Alexandria database"}, "values": {"refractive_index_at_long_wavelengths": 1.75, "electronic_permittivity": 3.08, "refractive_index_at_589_nm": 1.66, "refractive_index_at_589_nm_by_polarisation": {"at 38° from a": 1.61, "along b": 1.65, "at 20° from c": 1.73}, "birefringence_at_long_wavelengths": 0.039, "birefringence_at_589_nm": 0.121, "abbe_number": null, "onset_of_direct_absorption_at_1_per_μm_eV": 1.69, "onset_above_band_gap_eV": 0.05, "onset_of_direct_absorption_at_10_per_μm_eV": 5.38, "direct_absorption_at_589_nm_per_μm": 0, "efficiency_of_an_ideal_solar_cell_0.5_μm_thick_by_direct_absorption_percent": 10.6}, "ground_state": {"method": "r²SCAN", "program": "dft", "energy_above_hull_meV_per_atom": 32, "magnetic_order": "ferromagnetic", "kind_of_order_is_decided_in_this_method": false}, "notes_on_the_results": {"notes": ["Every transition is moved up by 1.41 eV, which makes the least direct gap 1.67 eV, as in HSE06. The band gap in HSE06 is 1.64 eV, and without phonons nothing is absorbed between the two.", "The transition across r²SCAN's least direct gap, at the zone-boundary point k = (0, 0, 0.5), is forbidden or nearly so: its Kane energy 2|p|²/m is under 0.01 eV. No transition at that point up to 3.0 eV higher has a mean Kane energy of 1 eV.", "Some polarisation reaches 1 per μm at 1.67 eV, and at 1.84 eV all of them do, a spread of 0.16 eV. The first polarisation lies along b and the last at 25° from c, 90° apart.", "Up to 9 eV, the mean ε₂, smoothed by 0.1 eV, has 6 peaks, of which the lowest in energy and the most prominent are 0.70 at 1.9 eV, 2.9 at 5.5 eV, 3.6 at 6.3 eV and 4.8 at 8.7 eV.", "The mean index doesn't rise from 656 nm to 486, where it is 1.85 and 1.76, so it has no Abbe number.", "Sunlight (AM1.5G) offers 24.4 mA/cm² above the band gap of 1.64 eV, of which a film 500 nm thick on a mirror, with no reflection at its front, absorbs 8.8. With only the radiative loss of a perfect absorber with that gap, a film's efficiency would be 10.6%. That is as uncertain as the absorption near the edge.", "The shift exceeds the gap that it corrects, so the strength of the absorption near the edge is uncertain. Where that absorption is strong, the index is uncertain too, even at long wavelengths. In a magnet one shift for all transitions is crude, and those within an ion's own shell, which colour many such crystals, are missing.", "HSE06 can hold up moments and open a false gap in a compound of a 4d or 5d metal that is really a metal, as many ruthenates and molybdates are.", "The remaining notes are on the crystal's structure and ground state.", "The magnetic order is undecided, since the lowest states are too close to rank with confidence.", "Without a U, the gap in r²SCAN of a compound with moments on an open d shell can be several times too narrow."]}, "run_times": {"this_property": ["HSE06 single point with band energies (14 atoms, 24 k-points, bands at 4 k-points, spin-polarised): 15 s on 16 vCPUs (AMD EPYC).", "r²SCAN single point with independent-particle optics (14 atoms, 120 k-points, 60-point k-mesh for the optics, 127 bands, k·p interpolation between the k-points, spin-polarised): 61 s on 16 vCPUs (Intel Xeon).", "r²SCAN single point with independent-particle optics (14 atoms, 120 k-points, 1 k-point for the optics, 28 empty bands, spin-polarised): 42 s on 16 vCPUs (Intel Xeon).", "Together these used 31 vCPU-minutes."]}}